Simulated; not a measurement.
{"formula": "KCuPuS3", "space_group": "Cmcm", "property": "orbital make-up of the electronic states", "method": {"name": "r²SCAN, with Löwdin's projections of the states", "program": "our DFT code", "known_error": "In our tests on 61 crystals, our DFT code and VASP agreed within 0.05 eV on a centre and 1 point on a share nine times in ten, but another choice of orbitals often changes a share by 10 to 60% of itself, and typically moves a centre by 0.1 eV, or by 0.3 for an early metal's d and 0.7 for a metal's p."}, "notes": ["Our DFT code projects the states on free atoms' orbitals, made orthogonal by Löwdin's method, and our own script averages over energy, so counts and shares are approximate.", "A shell's centre is the mean energy of the middle 80% of its filled states, over all its element's atoms, and its marks are the means around their 10% and 90% points. Its count includes its share of the bonds, so a formally empty shell has one too.", "Energies are from the valence-band top, and states are counted down to −12 eV, or −17 for K 3p, Pu 6d and S 3p. A shell may have gaps between its marks, so its centre is a mean and needn't be a level. Weight in a distant band can pull a mark far out, and the centre too.", "In reality the 5f states of Pu are much changed by spin–orbit coupling and by correlation, which are left out, so their figures are only a rough guide.", "The shares of the highest filled and the lowest empty state are means over any states that are degenerate with them. Those within 0.3 eV can differ, since a flatter band nearby can outweigh that state.", "The rest of the states lies in shells that aren't named, such as most elements' outer s, or in no orbital, as between the atoms. Most metals' empty p shells aren't projected on, so their neighbours' counts and shares take in part of that weight.", "The d shell of Pu is wide enough to take in part of the neighbours' states, so its weight in the filled states can be too high.", "The remaining notes are on the crystal's structure and ground state.", "A partly filled 5f shell has several states in r²SCAN, and a calculation can end in one that is up to 0.1 eV per atom above the lowest, with another gap and another ranking of the magnetic orders.", "r²SCAN puts the filled 5f levels of plutonium too high and the empty ones too low, so the real gap may be much wider than r²SCAN's.", "r²SCAN can choose the wrong magnetic order, or give one to a crystal that really has none."], "caution": "The crystal's structure or ground state is in some doubt; see the notes after the results.", "structure": {"cell": {"a": 3.994, "b": 13.852, "c": 10.314}, "sites": [["K", "4c", 0, 0.257, 0.25], ["Cu", "4c", 0, 0.5342, 0.25], ["Pu", "4a", 0, 0, 0], ["S", "4c", 0, 0.9394, 0.25], ["S", "8f", 0, 0.3775, 0.5632]], "relaxed_in": "r²SCAN", "starting_structure": "a calculated one from the Alexandria database"}, "values": {"filled_shells": {"K 3p": {"electrons_per_atom": 6.0, "centre_eV": -13.77, "lower_mark_eV": -13.9, "upper_mark_eV": -13.5}, "Cu 3d": {"electrons_per_atom": 9.6, "centre_eV": -2.2, "lower_mark_eV": -3.7, "upper_mark_eV": -0.8}, "Pu 6d": {"electrons_per_atom": 2.5, "centre_eV": null, "lower_mark_eV": null, "upper_mark_eV": -1.4}, "Pu 5f": {"electrons_per_atom": 5.1, "centre_eV": -1.45, "lower_mark_eV": -2.7, "upper_mark_eV": -0.5}, "S 3p": {"electrons_per_atom": 4.7, "centre_eV": -2.81, "lower_mark_eV": -4.4, "upper_mark_eV": -0.9}}, "shares_within_0.3_eV_of_the_valence_band_top_percent": {"Pu 5f": 60, "S 3p": 22, "Cu 3d": 15, "Pu 6d": 2, "the rest": 2}, "shares_within_0.3_eV_of_the_conduction_band_bottom_percent": {"Pu 5f": 85, "S 3p": 9, "Cu 3d": 3, "Pu 6d": 1, "the rest": 2}, "shares_of_the_highest_filled_state_percent": {"Pu 5f": 73, "S 3p": 15, "Cu 3d": 11, "the rest": 1}, "shares_of_the_lowest_empty_state_percent": {"Pu 5f": 98, "Cu 3d": 1, "the rest": 1}, "other_spins_edge_below_the_valence_band_top_eV": 0.44, "other_spins_edge_above_the_conduction_band_bottom_eV": 1.32, "top_and_bottom_have_opposite_spins": false}, "ground_state": {"method": "r²SCAN", "program": "our DFT code", "energy_above_hull_meV_per_atom": 0, "magnetic_order": "ferromagnetic", "kind_of_order_is_decided_in_this_method": false}, "notes_on_the_results": {"notes": ["Part of Pu 6d lies far down, among the s bands, which pull its lower mark down to −12.7 eV, and can pull its centre too, which comes out at −5.01 eV, so neither is given as a value.", "The highest energy at which K 3p holds most of the states is −13.66 eV, and the next band begins 0.10 eV above that.", "The remaining notes are on the crystal's structure and ground state.", "The ground state's moments on plutonium are the spins alone, without the orbital moments that spin–orbit coupling brings. The real moments on plutonium, and their order, may be quite different, or they may vanish.", "The magnetic order is undecided, since the lowest states are too close to rank with confidence."]}, "run_times": {"this_property": ["Our DFT code, r²SCAN single point with density of states (12 atoms, 192 k-points, 1,350-point k-mesh for the density of states, spin-polarised): 1.9 min on 16 vCPUs (Intel Xeon)."]}}